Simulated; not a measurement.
{"formula": "Y5Si4", "space_group": "P2_1/c", "property": "core-level shift in X-ray photoemission", "of": {"line": "Y 3d", "reference": "yttrium, in space group 194"}, "method": {"name": "r²SCAN without spin–orbit coupling, with a core electron lifted to the Fermi level on one atom in a supercell of 72 atoms, and the valence electrons relaxed (ΔSCF). Our own script subtracts the reference crystal's result", "program": "VASP 6.6.1", "known_error": "Our only tests on magnets were ten lines of Fe, Co, Ni, NiO, Co₃Sn₂S₂, CuBi₂O₄ and VN (to which r²SCAN gives moments), of which divalent Cu's lay 1.5 eV below the measured one, and the others from 0.7 below to 0.4 above, while in ionic oxides without moments most lines were about 1 eV too high."}, "notes": ["The sites of Y are numbered as the structure lists them, and a value without a site is the mean over its atoms.", "A positive shift is a higher binding energy than the reference's. The initial-state part is from the level's depth in the ground state, and the screening part is positive where the hole is screened less well than in the reference. Satellites, vibrations and surfaces are left out.", "The level's depth is from the crystal's own cell, and the screening part from two runs of the supercell with the same settings, with the hole and without. There the hole's atom is a species of its own, and the others may have softer PAW files.", "The reference was calculated at its measured structure."], "caution": "The crystal's structure or ground state is in some doubt; see the notes after the results.", "structure": {"cell": {"a": 14.674, "b": 7.678, "c": 7.537, "beta": 94.38}, "sites": [["Y", "4e", 0.1018, 0.1791, 0.489], ["Y", "4e", 0.118, 0.6632, 0.6389], ["Y", "4e", 0.2461, 0.0037, 0.8238], ["Y", "4e", 0.3786, 0.6783, 0.6735], ["Y", "4e", 0.3984, 0.1841, 0.5243], ["Si", "4e", 0.0439, 0.5315, 0.2881], ["Si", "4e", 0.2521, 0.1284, 0.2105], ["Si", "4e", 0.2518, 0.6088, 0.9509], ["Si", "4e", 0.4583, 0.5266, 0.3572]], "relaxed_in": "r²SCAN", "starting_structure": "a calculated one from the Materials Project"}, "values": {"binding_energy_from_the_fermi_level_eV": 155.81, "binding_energy_shift_eV": 0.01, "initial_state_part_eV": -0.16, "screening_part_eV": 0.16, "binding_energy_from_the_fermi_level_by_site_eV": {"Y1": 156.14, "Y2": 155.67, "Y3": 155.47, "Y4": 155.56, "Y5": 156.19}, "binding_energy_shift_by_site_eV": {"Y1": 0.34, "Y2": -0.13, "Y3": -0.34, "Y4": -0.24, "Y5": 0.39}, "initial_state_part_by_site_eV": {"Y1": 0.18, "Y2": -0.42, "Y3": -0.38, "Y4": -0.47, "Y5": 0.3}, "screening_part_by_site_eV": {"Y1": 0.16, "Y2": 0.3, "Y3": 0.05, "Y4": 0.23, "Y5": 0.09}, "counted_from": "the Fermi level", "reference_counted_from": "the Fermi level"}, "ground_state": {"method": "r²SCAN", "program": "our DFT code", "energy_above_hull_meV_per_atom": 11, "magnetic_order": "ferromagnetic"}, "notes_on_the_results": {"notes": ["The spins were started in the crystal's ferromagnetic order. The reference, yttrium, is calculated with no moments allowed, so any shift includes what the moments themselves do. The hole changes its atom's valence moment from 0.0 to 0.6 μB at Y3 and from 0.1 to 0.5 μB at Y5. A real line then has satellites, and this is the energy of its best screened part.", "The remaining notes are on the crystal's structure and ground state.", "DFT often gives a metal weak moments that the real one lacks, so this one's may not be real."]}, "run_times": {"this_property": ["VASP, r²SCAN ground state with its core levels, 2 runs: 54 s (2 atoms, 3,888 k-points) and 40 min (36 atoms, 120 k-points, spin-polarised) on 16 vCPUs (Intel Xeon).", "VASP, r²SCAN ΔSCF core-level binding energy from a ground state and a core-hole run, 6 runs: from 9.4 min (36 atoms, 3×3×3 k-mesh) to 94 min (72 atoms, 18 k-points, spin-polarised) on 16 vCPUs (AMD EPYC), summing to 6.1 h.", "Together these used 108 vCPU-hours.", "Its runs, timed or not, include those on its reference."]}}